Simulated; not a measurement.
{"formula": "Mg2ZnO3", "space_group": "Cmc2_1", "property": "doping limits", "method": {"name": "r²SCAN supercells of the charged native defects, at one k-point, corrected for their size, and set against HSE06's band edges", "program": "VASP 6.6.1, with our DFT code for the band edges and the permittivity, and pydefect 0.10.1 for the correction", "known_error": "Where two crystals' limits differed by 0.75 eV or more, the one with the lower value had reached the higher measured carrier density in 26 of 26 p-type pairs, mostly against three oxides, and 36 of 47 n-type ones, and in wide gaps the limits can be too hopeful by 0.7 eV or more."}, "notes": ["The limits are from vacancies of Mg, Zn and O; interstitial Mg, Zn and O; the antisites O on Mg, O on Zn, Mg on O and Zn on O. Net charges are in brackets, with any spin. With its electrons paired, each is taken at its usual charges, or, if it has none, at growing charges of both signs, up to one that is too great for it, and beyond 4 only as far as its ions' full charges lead. Unpaired electrons are tried where one of those states has a level for them. A listed state needn't be the defect's stable one anywhere in the gap, and at a high charge may include carriers that the host traps beside it. The supercell has 72 atoms, and its images lie 9.8 Å apart. There, at one mean-value k-point, away from Γ, VASP relaxed 76 defect structures with PBEsol, and then, with r²SCAN, each defect's best at each charge that it held. A relaxation stops, often at its first step in the second functional, once it is predicted to gain under 4 meV more in the first or 8 meV in the second, and that gain is counted. One that runs out of steps may have up to 50 meV left. The size correction (after Kumagai and Oba) uses a static permittivity of 6.1 to 7.3 by axis.", "A limit is the Fermi level at which the first of these native defects costs nothing, and says nothing of whether a dopant dissolves or is shallow.", "The remaining notes are on the crystal's structure and ground state.", "The gap in r²SCAN is typically 20 to 30% too narrow, by our tests."], "caution": "Some of these results are doubtful; see the notes after them.", "values": {"host_band_gap_eV": 4.3, "p_type_limit_above_valence_band_eV": 0.13, "n_type_limit_below_conduction_band_eV": -0.9, "growth_for_these_limits": "the best for each doping", "are_only_lower_bounds": true}, "structure": {"cell": {"a": 9.781, "b": 5.645, "c": 5.131}, "sites": [["Mg", "8b", 0.1663, 0.168, 0], ["Zn", "4a", 0, 0.3324, 0.4979], ["O", "4a", 0, 0.3329, 0.8865], ["O", "8b", 0.1677, 0.1648, 0.3856]], "relaxed_in": "r²SCAN", "starting_structure": "a calculated one from the Alexandria database"}, "ground_state": {"method": "r²SCAN", "program": "our DFT code", "energy_above_hull_meV_per_atom": 72, "magnetic_order": "none"}, "notes_on_the_results": {"notes": ["Aligned by the mean electrostatic potential, HSE06's valence-band top lies 0.87 eV below r²SCAN's, and its conduction-band bottom 0.26 eV above r²SCAN's, whose gap is 3.17 eV with the supercell's settings. The chemical potentials are bounded by the crystal's competing phases, calculated in our DFT code with r²SCAN at 0 K, and by O₂ at 1000 K and 1 bar, with free energies from CODATA and the NIST-JANAF tables. Any lower form of its own formula is ignored. These energies put the crystal 72 meV per atom above its competing phases of other formulas, so it is taken as level with them, which narrows the chemical potentials' range or fixes them. No growth is in equilibrium with so unstable a crystal. Its own atoms' chemical potentials are on average 0.07 eV higher than those that are used, and one element's may be many times that, which could shift a limit either way.", "p-type limit: 0.13 eV, counted from the valence-band top into the gap. With the Fermi level there, interstitial Zn (2+) costs nothing. This is with chemical potentials, counted from the elements at 0 K, of −4.85 eV for Mg, −2.17 eV for Zn and −1.10 eV for O, in equilibrium with O₂ gas at 1000 K and 1 bar, solid MgO from the Materials Project and solid ZnO from the Materials Project.", "In that growth, with the Fermi level at the valence-band top, the formation energies, in the order in which the donors would pin it, are −0.26 eV for interstitial Zn (2+), −0.22 eV for the O vacancy (2+), −0.13 eV for interstitial Mg (2+), 1.30 eV for Zn on O (4+), 1.62 eV for Mg on O (4+), 1.68 eV for Zn on O (3+, spin 1/2), 2.42 eV for Mg on O (3+, spin 1/2), 2.53 eV for Zn on O (2+), 1.78 eV for the O vacancy (+, spin 1/2), 4.01 eV for Mg on O (2+), 4.26 eV for O on Mg (2+), 4.99 eV for O on Zn (2+), 3.64 eV for interstitial Zn (+, spin 1/2), 4.40 eV for O on Mg (+, spin 1/2) and 5.00 eV for O on Zn (+, spin 1/2). Interstitial Zn (2+) has 5 O at 1.99 to 2.35 Å, 1 Zn at 2.40 Å and 1 Mg at 2.42 Å.", "n-type limit: −0.90 eV, counted from the conduction-band bottom into the gap, and so inside the band. Only with the Fermi level there would the Mg vacancy (2−) cost nothing. This is with chemical potentials, counted from the elements at 0 K, of −2.67 eV for Mg, 0.00 eV for Zn and −3.27 eV for O, in equilibrium with elemental Zn, solid MgO from the Materials Project and solid ZnO from the Materials Project.", "In that growth, with the Fermi level at the conduction-band bottom, the formation energies, in the order in which the acceptors would pin it, are 1.81 eV for the Mg vacancy (2−), 2.21 eV for the Zn vacancy (2−), 2.87 eV for interstitial O (2−), 6.55 eV for O on Mg (4−), 6.79 eV for O on Zn (4−), 6.30 eV for O on Mg (3−, spin 1/2), 6.66 eV for O on Zn (3−, spin 1/2), 11.85 eV for Zn on O (4−), 6.05 eV for O on Mg (2−), 6.46 eV for O on Zn (2−), 10.20 eV for Zn on O (3−, spin 1/2), 7.19 eV for Zn on O (2−), 3.73 eV for the Mg vacancy (−, spin 1/2), 3.78 eV for interstitial O (−, spin 1/2), 4.16 eV for the Zn vacancy (−, spin 1/2), 6.29 eV for Zn on O (−, spin 1/2), 7.77 eV for O on Mg (−, spin 1/2) and 7.92 eV for O on Zn (−, spin 1/2). Where a defect costs more at a greater charge, by these energies it never takes that charge with the Fermi level in the gap. Around the Mg vacancy (2−), its 4 nearest O (at first 1.97 Å away) move by 0.2 to 0.5 Å outwards.", "HSE06 often falls short in a gap this wide. DD-RSH-CAM, a hybrid whose exact exchange follows the crystal's screening in r²SCAN, puts the band edges 6.3 eV apart, by our DFT code and without spin–orbit coupling. In oxides that is often 0.5 eV or more too wide. With its edges in place of HSE06's, the same defects would give a p-type limit of 1.69 eV and an n-type limit of −0.46 eV. In our tests on four oxides and nitrides, published n-type limits lay within about 0.2 eV of DD-RSH-CAM's, and three p-type ones between the two hybrids'.", "O on Mg (4+), O on Mg (3+), O on Zn (4+) and O on Zn (3+) are left out, since each doesn't hold that charge here, and takes electrons from the valence band or from distant atoms. Mg on O (2−) and Mg on O (−) are left out, since each doesn't hold that charge here, and gives electrons to the conduction band or to distant atoms. Whether a defect holds a charge was tested only in PBEsol or r²SCAN, so a state that is left out might be held with the Fermi level between r²SCAN's band edge and HSE06's. Both limits lie beyond r²SCAN's own band edges, so such a state could pin the Fermi level sooner. A hole or an electron in a wide orbital that is made of a band's own states is taken to move with that band's edge from r²SCAN to HSE06. The formation energies above include that change, which is 0.26 eV for interstitial Zn (+, spin 1/2) and 0.52 eV for Zn on O (3−, spin 1/2). Far inside a band, a charge state that wasn't calculated can form first. So may one that the defect doesn't hold at the band's edge. Such a limit can therefore be too hopeful, by up to about 1 eV.", "A self-trapped hole in the perfect crystal, which isn't counted here, costs nothing with the Fermi level 0.38 eV above the valence-band top, so by this method it pins the Fermi level there first.", "The remaining notes are on the crystal's structure and ground state.", "Another structure of this formula, one from the Materials Project in space group P-3m1, lies 38 meV per atom below the crystal."]}, "run_times": {"this_property": ["Our DFT code, r²SCAN single point (12 atoms, 72 k-points): 8 s on 4 vCPUs (AMD EPYC).", "Our DFT code, HSE06 single point (12 atoms, 36 k-points): 18 s on 16 vCPUs (AMD EPYC).", "Our DFT code, r²SCAN single point with band energies (12 atoms, 150 k-points, bands at 4 k-points): 12 s on 4 vCPUs (AMD EPYC).", "Our DFT code, r²SCAN DFPT Γ-point phonons, permittivity and Born charges with their ground state (12 atoms, 72 k-points, further k-points of its own for the field's response): 24 s on 16 vCPUs (AMD EPYC).", "pydefect, finite-size charge corrections, 109 runs: 2 to 3 s each on 4 vCPUs (AMD EPYC), summing to 4.0 min.", "Our DFT code, r²SCAN DFPT permittivity and Born charges with their ground state (12 atoms, 72 k-points, further k-points of its own for the field's response): 10 s on 16 vCPUs (AMD EPYC).", "Our DFT code, RPA@r²SCAN dielectric matrix at one q-point with its ground state (12 atoms, 4 k-points, 1,272 empty bands, 150 eV screening cutoff): 18 s on 16 vCPUs (AMD EPYC).", "Our DFT code, DD-RSH-CAM single point (12 atoms, 36 k-points): 23 s on 16 vCPUs (AMD EPYC).", "Its runs, timed or not, include those on the perfect crystal, and any on an element, but not those behind its hull of competing phases."]}}